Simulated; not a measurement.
{"formula": "MnTa4S8", "space_group": "P6_3/mmc", "property": "band gap", "method": {"name": "HSE06, without phonons or spin–orbit coupling", "program": "dft", "known_error": "In our tests HSE06 left no gap in two magnets that are measured to have one of about 1 eV or more."}, "notes": ["The calculation keeps the crystal's symmetry, so it could miss a gap that needs orbitals or charges to order, or atoms to pair.", "The remaining notes are on the crystal's structure and ground state.", "Without a U, r²SCAN can turn an insulating sulfide or selenide with moments into a metal, as r²SCAN did GaV₄S₈ in our tests, though most such metals had no gap in HSE06 either.", "r²SCAN can give a metal moments that are too large, or that the real one lacks, and can choose the wrong order."], "structure": {"cell": {"a": 6.678, "c": 12.568}, "sites": [["Mn", "2a", 0, 0, 0], ["Ta", "2b", 0, 0, 0.25], ["Ta", "6h", 0.4933, 0.9866, 0.25], ["S", "4f", "1/3", "2/3", 0.1228], ["S", "12k", 0.1685, 0.337, 0.6272]], "relaxed_in": "r²SCAN", "starting_structure": "a calculated one from the Materials Project"}, "values": {"band_gap_eV": 0.0}, "measured": ["Measured: band gap 0 eV (metallic, no gap)."], "ground_state": {"method": "r²SCAN", "program": "dft", "energy_above_hull_meV_per_atom": 0, "band_gap_eV": 0.0, "band_gap_with_spin_orbit_eV": 0.0, "magnetic_order": "ferromagnetic"}, "notes_on_the_results": {"notes": ["Neither spin has a gap at the Fermi level in HSE06."]}, "run_times": {"this_property": ["HSE06 single point with band energies, 2 runs (26 atoms, 32 k-points, bands at 4 k-points, spin-polarised): 3.7 to 4.1 min each on 32 vCPUs (AMD EPYC).", "PBEsol+U single point, 2 runs (26 atoms, 12 k-points, spin-polarised): 18 to 32 s each on 4 vCPUs (Intel Xeon).", "PBEsol+U search for the lowest filling of the orbitals (26 atoms, 12 k-points, spin-polarised, light settings): 3.0 min on 4 vCPUs (Intel Xeon 6975P-C).", "Together these used 4.4 vCPU-hours."]}}